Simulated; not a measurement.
{"material": "Cr in Ti", "family": "solutes and basal stacking faults in ruthenium and titanium", "design": {"metal": "Ti", "solute": "Cr"}, "subject": "A solute's effect on the basal stacking fault I₂ of an hcp metal", "method": "The DFT code: r²SCAN with PAW at 420 eV and Gaussian smearing of 0.2 eV, extrapolated to none. Periodic stacks of six basal layers of four atoms, with and without the intrinsic fault I₂, have their atoms relaxed in a fixed cell, on a mesh of 17×17×6 k-points in Ru and 15×15×6 in Ti. A solute's volume comes from the stress in a crystal of 96 atoms, which the learned potential PET-OMat (for Ru) or PET-MAD (for Ti) relaxes first. V, Cr, Mn, Fe and Co are given a starting spin. If that potential finds that a rattle lowers any stack with the solute, all four start from its rattled minima, on a coarser mesh.", "check_against_measurements": {"summary": "No measured slope was found for any hcp metal, so the checks are on others. Five solutes' slopes in Cu and Ag were off by 60% of their size, and the ratio between two pure fcc metals' faults by about 30%. A sixth slope, of Mg in Al (Kritzinger 1967), whose measured change is within its own error, was missed by 36 mJ/m² for each at.%. The one hcp metal with a measured fault, Co, came out with the wrong sign (−75 mJ/m², against 27, Korner 1983), and so isn't offered.", "properties": {"slope of the stacking-fault energy": {"bar": "unchecked", "least_change_taken_as_resolved": "20 mJ/m² per at.%"}}}, "limits": "All is at 0 K. The solute takes the place of a metal atom and lies at random, so it doesn't gather at the fault, and whether it would dissolve or precipitate isn't tested. Each solute has six images of itself two bond lengths away in its layer, with their spins parallel, and the slope is that between 0 and 4.2 at.%. A solute with spin starts from one state in each cell, and no lower one is sought.", "values": [{"property": "volume that one dissolved atom adds", "value": -1.999, "unit": "Å³"}, {"property": "stacking-fault energy of the pure metal", "value": 349.498, "unit": "mJ/m²"}, {"property": "slope of the stacking-fault energy", "value": -11.167, "unit": "mJ/m² per at.%"}], "report": "Ti is hcp here, with a = 2.935 Å, c = 4.637 Å and a bulk modulus of 118 GPa.\nIn the grain, Cr (in place of one Ti, 12 neighbours at 2.83–2.95 Å and the next at 4.11, +3.2 µB) changes the volume by -2.00 Å³, or -12% of one Ti atom's. The learned potential PET-MAD relaxed that cell, and r²SCAN relaxed it further.\nAt 0 K, the intrinsic stacking fault of pure Ti costs 349.5 mJ/m². With Cr as a quarter of the first, second or third layer from the fault, it costs 271.9, 294.0 or 343.1. Their mean, 303.0, stands for a random solution of 4.2 at.%, at that solution's own volume, so each at.% changes the fault's energy by -11.17 mJ/m².\nCr started with a spin, and keeps 3.2 µB with no fault, and 3.3, 3.2 and 3.2 µB with one.\nIn the learned potential PET-MAD a rattle lowers at least one of the stacks with Cr, so DFT relaxed all four from that potential's rattled minima. Cr ends 0.00 Å from the centre of its neighbours with no fault, and 0.00, 0.03 and 0.01 Å with one.", "cells": [{"cell": "clean grain", "k_mesh": [3, 3, 3], "energy_eV": -240419.26474388866, "stress_GPa": [[-0.0889, -0.0, -0.0], [-0.0, -0.0889, -0.0], [-0.0, -0.0, -0.0862]], "total_site_moment_bohr_magnetons": 0.0, "start_made_by": "the ideal lattice", "start_angstrom": {"symbols": ["Ti", "Ti", "Ti", "Ti", "Ti", "Ti", "Ti", "Ti", "Ti", "Ti", "Ti", "Ti", "Ti", "Ti", "Ti", "Ti", "Ti", "Ti", "Ti", "Ti", "Ti", "Ti", "Ti", "Ti", "Ti", "Ti", "Ti", "Ti", "Ti", "Ti", "Ti", "Ti", "Ti", "Ti", "Ti", "Ti", "Ti", "Ti", "Ti", "Ti", "Ti", "Ti", "Ti", "Ti", "Ti", "Ti", "Ti", "Ti", "Ti", "Ti", "Ti", "Ti", "Ti", "Ti", "Ti", "Ti", "Ti", "Ti", "Ti", "Ti", "Ti", "Ti", "Ti", "Ti", "Ti", "Ti", "Ti", "Ti", "Ti", "Ti", "Ti", "Ti", "Ti", "Ti", "Ti", "Ti", "Ti", "Ti", "Ti", "Ti", "Ti", "Ti", "Ti", "Ti", "Ti", "Ti", "Ti", "Ti", "Ti", "Ti", "Ti", "Ti", "Ti", "Ti", "Ti", "Ti"], "cell": [[11.7404, 0.0, 0.0], [-5.8702, 10.167485, 0.0], [0.0, 0.0, 13.9107]], "positions": [[0.0, 0.0, 0.0], [0.0, 1.694581, 2.31845], [0.0, 0.0, 4.6369], [0.0, 1.694581, 6.95535], [0.0, 0.0, 9.2738], [0.0, 1.694581, 11.59225], [-1.46755, 2.541871, 0.0], [-1.46755, 4.236452, 2.31845], [-1.46755, 2.541871, 4.6369], [-1.46755, 4.236452, 6.95535], [-1.46755, 2.541871, 9.2738], [-1.46755, 4.236452, 11.59225], [-2.9351, 5.083742, 0.0], [-2.9351, 6.778323, 2.31845], [-2.9351, 5.083742, 4.6369], [-2.9351, 6.778323, 6.95535], [-2.9351, 5.083742, 9.2738], [-2.9351, 6.778323, 11.59225], [-4.40265, 7.625613, 0.0], [-4.40265, 9.320194, 2.31845], [-4.40265, 7.625613, 4.6369], [-4.40265, 9.320194, 6.95535], [-4.40265, 7.625613, 9.2738], [-4.40265, 9.320194, 11.59225], [2.9351, 0.0, 0.0], [2.9351, 1.694581, 2.31845], [2.9351, 0.0, 4.6369], [2.9351, 1.694581, 6.95535], [2.9351, 0.0, 9.2738], [2.9351, 1.694581, 11.59225], [1.46755, 2.541871, 0.0], [1.46755, 4.236452, 2.31845], [1.46755, 2.541871, 4.6369], [1.46755, 4.236452, 6.95535], [1.46755, 2.541871, 9.2738], [1.46755, 4.236452, 11.59225], [0.0, 5.083742, 0.0], [0.0, 6.778323, 2.31845], [0.0, 5.083742, 4.6369], [0.0, 6.778323, 6.95535], [0.0, 5.083742, 9.2738], [0.0, 6.778323, 11.59225], [-1.46755, 7.625613, 0.0], [-1.46755, 9.320194, 2.31845], [-1.46755, 7.625613, 4.6369], [-1.46755, 9.320194, 6.95535], [-1.46755, 7.625613, 9.2738], [-1.46755, 9.320194, 11.59225], [5.8702, 0.0, 0.0], [5.8702, 1.694581, 2.31845], [5.8702, 0.0, 4.6369], [5.8702, 1.694581, 6.95535], [5.8702, 0.0, 9.2738], [5.8702, 1.694581, 11.59225], [4.40265, 2.541871, 0.0], [4.40265, 4.236452, 2.31845], [4.40265, 2.541871, 4.6369], [4.40265, 4.236452, 6.95535], [4.40265, 2.541871, 9.2738], [4.40265, 4.236452, 11.59225], [2.9351, 5.083742, 0.0], [2.9351, 6.778323, 2.31845], [2.9351, 5.083742, 4.6369], [2.9351, 6.778323, 6.95535], [2.9351, 5.083742, 9.2738], [2.9351, 6.778323, 11.59225], [1.46755, 7.625613, 0.0], [1.46755, 9.320194, 2.31845], [1.46755, 7.625613, 4.6369], [1.46755, 9.320194, 6.95535], [1.46755, 7.625613, 9.2738], [1.46755, 9.320194, 11.59225], [8.8053, 0.0, 0.0], [8.8053, 1.694581, 2.31845], [8.8053, 0.0, 4.6369], [8.8053, 1.694581, 6.95535], [8.8053, 0.0, 9.2738], [8.8053, 1.694581, 11.59225], [7.33775, 2.541871, 0.0], [7.33775, 4.236452, 2.31845], [7.33775, 2.541871, 4.6369], [7.33775, 4.236452, 6.95535], [7.33775, 2.541871, 9.2738], [7.33775, 4.236452, 11.59225], [5.8702, 5.083742, 0.0], [5.8702, 6.778323, 2.31845], [5.8702, 5.083742, 4.6369], [5.8702, 6.778323, 6.95535], [5.8702, 5.083742, 9.2738], [5.8702, 6.778323, 11.59225], [4.40265, 7.625613, 0.0], [4.40265, 9.320194, 2.31845], [4.40265, 7.625613, 4.6369], [4.40265, 9.320194, 6.95535], [4.40265, 7.625613, 9.2738], [4.40265, 9.320194, 11.59225]]}, "relaxed_by_dft_angstrom": {"symbols": ["Ti", "Ti", "Ti", "Ti", "Ti", "Ti", "Ti", "Ti", "Ti", "Ti", "Ti", "Ti", "Ti", "Ti", "Ti", "Ti", "Ti", "Ti", "Ti", "Ti", "Ti", "Ti", "Ti", "Ti", "Ti", "Ti", "Ti", "Ti", "Ti", "Ti", "Ti", "Ti", "Ti", "Ti", "Ti", "Ti", "Ti", "Ti", "Ti", "Ti", "Ti", "Ti", "Ti", "Ti", "Ti", "Ti", "Ti", "Ti", "Ti", "Ti", "Ti", "Ti", "Ti", "Ti", "Ti", "Ti", "Ti", "Ti", "Ti", "Ti", "Ti", "Ti", "Ti", "Ti", "Ti", "Ti", "Ti", "Ti", "Ti", "Ti", "Ti", "Ti", "Ti", "Ti", "Ti", "Ti", "Ti", "Ti", "Ti", "Ti", "Ti", "Ti", "Ti", "Ti", "Ti", "Ti", "Ti", "Ti", "Ti", "Ti", "Ti", "Ti", "Ti", "Ti", "Ti", "Ti"], "cell": [[11.7404, 0.0, 0.0], [-5.8702, 10.167485, 0.0], [0.0, 0.0, 13.9107]], "positions": [[-0.0, -0.0, -0.0], [0.0, 1.694581, 2.31845], [-0.0, -0.0, 4.6369], [0.0, 1.694581, 6.95535], [-0.0, -0.0, 9.2738], [0.0, 1.694581, 11.59225], [-1.46755, 2.541871, -0.0], [-1.46755, 4.236452, 2.31845], [-1.46755, 2.541871, 4.6369], [-1.46755, 4.236452, 6.95535], [-1.46755, 2.541871, 9.2738], [-1.46755, 4.236452, 11.59225], [-2.9351, 5.083742, -0.0], [-2.9351, 6.778323, 2.31845], [-2.9351, 5.083742, 4.6369], [-2.9351, 6.778323, 6.95535], [-2.9351, 5.083742, 9.2738], [-2.9351, 6.778323, 11.59225], [-4.40265, 7.625613, -0.0], [-4.40265, 9.320194, 2.31845], [-4.40265, 7.625613, 4.6369], [-4.40265, 9.320194, 6.95535], [-4.40265, 7.625613, 9.2738], [-4.40265, 9.320194, 11.59225], [2.9351, -0.0, -0.0], [2.9351, 1.694581, 2.31845], [2.9351, -0.0, 4.6369], [2.9351, 1.694581, 6.95535], [2.9351, -0.0, 9.2738], [2.9351, 1.694581, 11.59225], [1.46755, 2.541871, -0.0], [1.46755, 4.236452, 2.31845], [1.46755, 2.541871, 4.6369], [1.46755, 4.236452, 6.95535], [1.46755, 2.541871, 9.2738], [1.46755, 4.236452, 11.59225], [-0.0, 5.083742, -0.0], [-0.0, 6.778323, 2.31845], [-0.0, 5.083742, 4.6369], [-0.0, 6.778323, 6.95535], [-0.0, 5.083742, 9.2738], [-0.0, 6.778323, 11.59225], [-1.46755, 7.625613, -0.0], [-1.46755, 9.320194, 2.31845], [-1.46755, 7.625613, 4.6369], [-1.46755, 9.320194, 6.95535], [-1.46755, 7.625613, 9.2738], [-1.46755, 9.320194, 11.59225], [5.8702, -0.0, -0.0], [5.8702, 1.694581, 2.31845], [5.8702, -0.0, 4.6369], [5.8702, 1.694581, 6.95535], [5.8702, -0.0, 9.2738], [5.8702, 1.694581, 11.59225], [4.40265, 2.541871, -0.0], [4.40265, 4.236452, 2.31845], [4.40265, 2.541871, 4.6369], [4.40265, 4.236452, 6.95535], [4.40265, 2.541871, 9.2738], [4.40265, 4.236452, 11.59225], [2.9351, 5.083742, -0.0], [2.9351, 6.778323, 2.31845], [2.9351, 5.083742, 4.6369], [2.9351, 6.778323, 6.95535], [2.9351, 5.083742, 9.2738], [2.9351, 6.778323, 11.59225], [1.46755, 7.625613, -0.0], [1.46755, 9.320194, 2.31845], [1.46755, 7.625613, 4.6369], [1.46755, 9.320194, 6.95535], [1.46755, 7.625613, 9.2738], [1.46755, 9.320194, 11.59225], [8.8053, -0.0, -0.0], [8.8053, 1.694581, 2.31845], [8.8053, -0.0, 4.6369], [8.8053, 1.694581, 6.95535], [8.8053, -0.0, 9.2738], [8.8053, 1.694581, 11.59225], [7.33775, 2.541871, -0.0], [7.33775, 4.236452, 2.31845], [7.33775, 2.541871, 4.6369], [7.33775, 4.236452, 6.95535], [7.33775, 2.541871, 9.2738], [7.33775, 4.236452, 11.59225], [5.8702, 5.083742, -0.0], [5.8702, 6.778323, 2.31845], [5.8702, 5.083742, 4.6369], [5.8702, 6.778323, 6.95535], [5.8702, 5.083742, 9.2738], [5.8702, 6.778323, 11.59225], [4.40265, 7.625613, -0.0], [4.40265, 9.320194, 2.31845], [4.40265, 7.625613, 4.6369], [4.40265, 9.320194, 6.95535], [4.40265, 7.625613, 9.2738], [4.40265, 9.320194, 11.59225]]}}, {"cell": "grain with one Cr", "site": "in place of one Ti, 12 neighbours at 2.83–2.95 Å and the next at 4.11, +3.2 µB", "energy_from_the_grain_eV": 0.0, "dft_version": "0.2.0", "k_mesh": [3, 3, 3], "energy_eV": -241297.00079330814, "stress_GPa": [[0.0844, 0.0126, -0.0], [0.0126, 0.0042, -0.0], [-0.0, -0.0, 0.0718]], "total_site_moment_bohr_magnetons": 2.68, "start_made_by": "relaxation in the learned potential PET-MAD", "start_angstrom": {"symbols": ["Cr", "Ti", "Ti", "Ti", "Ti", "Ti", "Ti", "Ti", "Ti", "Ti", "Ti", "Ti", "Ti", "Ti", "Ti", "Ti", "Ti", "Ti", "Ti", "Ti", "Ti", "Ti", "Ti", "Ti", "Ti", "Ti", "Ti", "Ti", "Ti", "Ti", "Ti", "Ti", "Ti", "Ti", "Ti", "Ti", "Ti", "Ti", "Ti", "Ti", "Ti", "Ti", "Ti", "Ti", "Ti", "Ti", "Ti", "Ti", "Ti", "Ti", "Ti", "Ti", "Ti", "Ti", "Ti", "Ti", "Ti", "Ti", "Ti", "Ti", "Ti", "Ti", "Ti", "Ti", "Ti", "Ti", "Ti", "Ti", "Ti", "Ti", "Ti", "Ti", "Ti", "Ti", "Ti", "Ti", "Ti", "Ti", "Ti", "Ti", "Ti", "Ti", "Ti", "Ti", "Ti", "Ti", "Ti", "Ti", "Ti", "Ti", "Ti", "Ti", "Ti", "Ti", "Ti", "Ti"], "cell": [[11.7404, 0.0, 0.0], [-5.8702, 10.167485, 0.0], [0.0, 0.0, 13.9107]], "positions": [[0.033804, -0.081098, 0.004883], [-0.007064, 1.646836, 2.288997], [0.002053, 0.001584, 4.640614], [-0.003397, 1.708647, 6.960233], [0.002053, 0.001584, 9.279852], [-0.007064, 1.646836, 11.631469], [-1.451045, 2.466376, 0.004883], [-1.462409, 4.226517, 2.313867], [-1.460328, 2.541351, 4.633969], [-1.472863, 4.240794, 6.960233], [-1.460328, 2.541351, 9.286496], [-1.462409, 4.226517, 11.606599], [-2.927802, 5.073999, 0.004883], [-2.934638, 6.792951, 2.316462], [-2.929763, 5.086425, 4.634419], [-2.938533, 6.783823, 6.960233], [-2.929763, 5.086425, 9.286047], [-2.934638, 6.792951, 11.604004], [-4.42052, 7.659433, 0.004883], [-4.443079, 9.36017, 2.282838], [-4.394017, 7.634813, 4.633706], [-4.396869, 9.325163, 6.960233], [-4.394017, 7.634813, 9.28676], [-4.443079, 9.36017, 11.637628], [2.897608, 0.008214, 0.004883], [2.950529, 1.707411, 2.326899], [2.93777, -0.002669, 4.635043], [2.927607, 1.697879, 6.960233], [2.93777, -0.002669, 9.285423], [2.950529, 1.707411, 11.593567], [1.454318, 2.467263, 0.004883], [1.462246, 4.225201, 2.313424], [1.460601, 2.540022, 4.633319], [1.470646, 4.239153, 6.960233], [1.460601, 2.540022, 9.287147], [1.462246, 4.225201, 11.607042], [0.004204, 5.061375, 0.004883], [0.003943, 6.774301, 2.315539], [0.001727, 5.084491, 4.63985], [0.000559, 6.780792, 6.960233], [0.001727, 5.084491, 9.280616], [0.003943, 6.774301, 11.604927], [-1.459553, 7.622137, 0.004883], [-1.474887, 9.318785, 2.316278], [-1.459794, 7.626702, 4.641113], [-1.467095, 9.328818, 6.960233], [-1.459794, 7.626702, 9.279353], [-1.474887, 9.318785, 11.604188], [5.877461, 0.008087, 0.004883], [5.864699, 1.704386, 2.322374], [5.872555, 0.005395, 4.634582], [5.8669, 1.700929, 6.960233], [5.872555, 0.005395, 9.285884], [5.864699, 1.704386, 11.598092], [4.393232, 2.543756, 0.004883], [4.406569, 4.248241, 2.323928], [4.401376, 2.549646, 4.645329], [4.401237, 4.247121, 6.960233], [4.401376, 2.549646, 9.275137], [4.406569, 4.248241, 11.596537], [2.936199, 5.078844, 0.004883], [2.940202, 6.794829, 2.314476], [2.931518, 5.088537, 4.634157], [2.938117, 6.783692, 6.960233], [2.931518, 5.088537, 9.286309], [2.940202, 6.794829, 11.60599], [1.477417, 7.628147, 0.004883], [1.476639, 9.322049, 2.315544], [1.466946, 7.628308, 4.640431], [1.464069, 9.329025, 6.960233], [1.466946, 7.628308, 9.280035], [1.476639, 9.322049, 11.604922], [8.862469, 0.017232, 0.004883], [8.7783, 1.714115, 2.329335], [8.806898, 0.000254, 4.63525], [8.805482, 1.700484, 6.960233], [8.806898, 0.000254, 9.285216], [8.7783, 1.714115, 11.591131], [7.346705, 2.544098, 0.004883], [7.329841, 4.252861, 2.322918], [7.335126, 2.551868, 4.645915], [7.335391, 4.24889, 6.960233], [7.335126, 2.551868, 9.274551], [7.329841, 4.252861, 11.597547], [5.870386, 5.101798, 0.004883], [5.870294, 6.785438, 2.32382], [5.87017, 5.097509, 4.643978], [5.868952, 6.799599, 6.960233], [5.87017, 5.097509, 9.276488], [5.870294, 6.785438, 11.596646], [4.445371, 7.6737, 0.004883], [4.438009, 9.367703, 2.284928], [4.400522, 7.638219, 4.632921], [4.392291, 9.326742, 6.960233], [4.400522, 7.638219, 9.287545], [4.438009, 9.367703, 11.635538]]}, "relaxed_by_dft_angstrom": {"symbols": ["Cr", "Ti", "Ti", "Ti", "Ti", "Ti", "Ti", "Ti", "Ti", "Ti", "Ti", "Ti", "Ti", "Ti", "Ti", "Ti", "Ti", "Ti", "Ti", "Ti", "Ti", "Ti", "Ti", "Ti", "Ti", "Ti", "Ti", "Ti", "Ti", "Ti", "Ti", "Ti", "Ti", "Ti", "Ti", "Ti", "Ti", "Ti", "Ti", "Ti", "Ti", "Ti", "Ti", "Ti", "Ti", "Ti", "Ti", "Ti", "Ti", "Ti", "Ti", "Ti", "Ti", "Ti", "Ti", "Ti", "Ti", "Ti", "Ti", "Ti", "Ti", "Ti", "Ti", "Ti", "Ti", "Ti", "Ti", "Ti", "Ti", "Ti", "Ti", "Ti", "Ti", "Ti", "Ti", "Ti", "Ti", "Ti", "Ti", "Ti", "Ti", "Ti", "Ti", "Ti", "Ti", "Ti", "Ti", "Ti", "Ti", "Ti", "Ti", "Ti", "Ti", "Ti", "Ti", "Ti"], "cell": [[11.7404, 0.0, 0.0], [-5.8702, 10.167485, 0.0], [0.0, 0.0, 13.9107]], "positions": [[0.019116, 0.014857, 0.004883], [-0.00016, 1.671657, 2.296313], [0.001725, 0.002707, 4.613143], [0.000927, 1.694759, 6.960233], [0.001725, 0.002707, 9.307323], [-0.00016, 1.671657, 11.624153], [-1.489611, 2.534999, 0.004883], [-1.462327, 4.236693, 2.320545], [-1.457534, 2.545048, 4.638162], [-1.466408, 4.239901, 6.960233], [-1.457534, 2.545048, 9.282304], [-1.462327, 4.236693, 11.599921], [-2.935119, 5.086856, 0.004883], [-2.934716, 6.783471, 2.319649], [-2.935894, 5.085517, 4.636871], [-2.933185, 6.782142, 6.960233], [-2.935894, 5.085517, 9.283594], [-2.934716, 6.783471, 11.600817], [-4.437343, 7.622313, 0.004883], [-4.416546, 9.323769, 2.308308], [-4.398904, 7.633583, 4.639518], [-4.403342, 9.324878, 6.960233], [-4.398904, 7.633583, 9.280948], [-4.416546, 9.323769, 11.612158], [2.913677, 0.035568, 0.004883], [2.950985, 1.707233, 2.339547], [2.931811, -0.001566, 4.638822], [2.931496, 1.697423, 6.960233], [2.931811, -0.001566, 9.281644], [2.950985, 1.707233, 11.580919], [1.493444, 2.541357, 0.004883], [1.462573, 4.238741, 2.32091], [1.459619, 2.545757, 4.637925], [1.467169, 4.240318, 6.960233], [1.459619, 2.545757, 9.282541], [1.462573, 4.238741, 11.599556], [0.000147, 5.078967, 0.004883], [0.00019, 6.786855, 2.310296], [0.000117, 5.096467, 4.638827], [0.000411, 6.783403, 6.960233], [0.000117, 5.096467, 9.281639], [0.00019, 6.786855, 11.61017], [-1.484379, 7.642361, 0.004883], [-1.469928, 9.326912, 2.319077], [-1.462777, 7.628234, 4.638369], [-1.46603, 9.325051, 6.960233], [-1.462777, 7.628234, 9.282097], [-1.469928, 9.326912, 11.601389], [5.873127, 0.006147, 0.004883], [5.86928, 1.704316, 2.324143], [5.871641, 0.006864, 4.636589], [5.870074, 1.697937, 6.960233], [5.871641, 0.006864, 9.283877], [5.86928, 1.704316, 11.596323], [4.405092, 2.541446, 0.004883], [4.402578, 4.236448, 2.323097], [4.403772, 2.54695, 4.647945], [4.399597, 4.243432, 6.960233], [4.403772, 2.54695, 9.272521], [4.402578, 4.236448, 11.597369], [2.936217, 5.090209, 0.004883], [2.935747, 6.786658, 2.319882], [2.936743, 5.087301, 4.63704], [2.934341, 6.783618, 6.960233], [2.936743, 5.087301, 9.283426], [2.935747, 6.786658, 11.600584], [1.485208, 7.642811, 0.004883], [1.473914, 9.327892, 2.318888], [1.462726, 7.628383, 4.638329], [1.467963, 9.3257, 6.960233], [1.462726, 7.628383, 9.282137], [1.473914, 9.327892, 11.601577], [8.833349, 0.035666, 0.004883], [8.789302, 1.707521, 2.340427], [8.81171, -0.002565, 4.638632], [8.809488, 1.697599, 6.960233], [8.81171, -0.002565, 9.281834], [8.789302, 1.707521, 11.580039], [7.33906, 2.539851, 0.004883], [7.336306, 4.235627, 2.323019], [7.337579, 2.546216, 4.648576], [7.340522, 4.243235, 6.960233], [7.337579, 2.546216, 9.271889], [7.336306, 4.235627, 11.597447], [5.87186, 5.081879, 0.004883], [5.870878, 6.75215, 2.341923], [5.870417, 5.081926, 4.648188], [5.870389, 6.786294, 6.960233], [5.870417, 5.081926, 9.272278], [5.870878, 6.75215, 11.578543], [4.436734, 7.618642, 0.004883], [4.422978, 9.327379, 2.306849], [4.400166, 7.634818, 4.639184], [4.405923, 9.325868, 6.960233], [4.400166, 7.634818, 9.281282], [4.422978, 9.327379, 11.613617]]}}, {"cell": "close-packed stack, pure, with no fault", "k_mesh": [15, 15, 6], "energy_eV": -60104.81700104462, "stress_GPa": [[-0.0911, -0.0, 0.0], [-0.0, -0.0911, 0.0], [0.0, 0.0, -0.0926]], "total_site_moment_bohr_magnetons": 0.0, "start_made_by": "the ideal lattice", "start_angstrom": {"symbols": ["Ti", "Ti", "Ti", "Ti", "Ti", "Ti", "Ti", "Ti", "Ti", "Ti", "Ti", "Ti", "Ti", "Ti", "Ti", "Ti", "Ti", "Ti", "Ti", "Ti", "Ti", "Ti", "Ti", "Ti"], "cell": [[5.87, 0.0, 0.0], [2.935, 5.083569, 0.0], [0.0, 0.0, 13.911]], "positions": [[0.0, 0.0, 0.0], [7.3375, 4.236308, 2.3185], [1.4675, 2.541785, 0.0], [5.87, 1.694523, 2.3185], [2.935, 0.0, 0.0], [4.4025, 4.236308, 2.3185], [4.4025, 2.541785, 0.0], [2.935, 1.694523, 2.3185], [0.0, 0.0, 4.637], [7.3375, 4.236308, 6.9555], [1.4675, 2.541785, 4.637], [5.87, 1.694523, 6.9555], [2.935, 0.0, 4.637], [4.4025, 4.236308, 6.9555], [4.4025, 2.541785, 4.637], [2.935, 1.694523, 6.9555], [0.0, 0.0, 9.274], [7.3375, 4.236308, 11.5925], [1.4675, 2.541785, 9.274], [5.87, 1.694523, 11.5925], [2.935, 0.0, 9.274], [4.4025, 4.236308, 11.5925], [4.4025, 2.541785, 9.274], [2.935, 1.694523, 11.5925]]}, "relaxed_by_dft_angstrom": {"symbols": ["Ti", "Ti", "Ti", "Ti", "Ti", "Ti", "Ti", "Ti", "Ti", "Ti", "Ti", "Ti", "Ti", "Ti", "Ti", "Ti", "Ti", "Ti", "Ti", "Ti", "Ti", "Ti", "Ti", "Ti"], "cell": [[5.87, 0.0, 0.0], [2.935, 5.083569, 0.0], [0.0, 0.0, 13.911]], "positions": [[-0.0, 0.0, 0.0], [7.3375, 4.236308, 2.3185], [1.4675, 2.541785, 0.0], [5.87, 1.694523, 2.3185], [2.935, 0.0, 0.0], [4.4025, 4.236308, 2.3185], [4.4025, 2.541785, 0.0], [2.935, 1.694523, 2.3185], [-0.0, 0.0, 4.637], [7.3375, 4.236308, 6.9555], [1.4675, 2.541785, 4.637], [5.87, 1.694523, 6.9555], [2.935, 0.0, 4.637], [4.4025, 4.236308, 6.9555], [4.4025, 2.541785, 4.637], [2.935, 1.694523, 6.9555], [-0.0, 0.0, 9.274], [7.3375, 4.236308, 11.5925], [1.4675, 2.541785, 9.274], [5.87, 1.694523, 11.5925], [2.935, 0.0, 9.274], [4.4025, 4.236308, 11.5925], [4.4025, 2.541785, 9.274], [2.935, 1.694523, 11.5925]]}}, {"cell": "close-packed stack, pure, with a fault", "k_mesh": [15, 15, 6], "energy_eV": -60104.166062664975, "stress_GPa": [[0.0061, 0.0, -0.0003], [0.0, 0.0061, 0.0002], [-0.0003, 0.0002, -1.2946]], "total_site_moment_bohr_magnetons": 0.0, "start_made_by": "the ideal lattice", "start_angstrom": {"symbols": ["Ti", "Ti", "Ti", "Ti", "Ti", "Ti", "Ti", "Ti", "Ti", "Ti", "Ti", "Ti", "Ti", "Ti", "Ti", "Ti", "Ti", "Ti", "Ti", "Ti", "Ti", "Ti", "Ti", "Ti"], "cell": [[5.87, 0.0, 0.0], [2.935, 5.083569, 0.0], [-1.4675, 0.847262, 13.911]], "positions": [[0.0, 0.0, 0.0], [7.3375, 4.236308, 2.3185], [1.4675, 2.541785, 0.0], [5.87, 1.694523, 2.3185], [2.935, 0.0, 0.0], [4.4025, 4.236308, 2.3185], [4.4025, 2.541785, 0.0], [2.935, 1.694523, 2.3185], [2.935, 5.083569, 4.637], [1.4675, 4.236308, 6.9555], [1.4675, 2.541785, 4.637], [-0.0, 1.694523, 6.9555], [5.87, 5.083569, 4.637], [4.4025, 4.236308, 6.9555], [4.4025, 2.541785, 4.637], [2.935, 1.694523, 6.9555], [2.935, 5.083569, 9.274], [1.4675, 4.236308, 11.5925], [1.4675, 2.541785, 9.274], [-0.0, 1.694523, 11.5925], [5.87, 5.083569, 9.274], [4.4025, 4.236308, 11.5925], [4.4025, 2.541785, 9.274], [2.935, 1.694523, 11.5925]]}, "relaxed_by_dft_angstrom": {"symbols": ["Ti", "Ti", "Ti", "Ti", "Ti", "Ti", "Ti", "Ti", "Ti", "Ti", "Ti", "Ti", "Ti", "Ti", "Ti", "Ti", "Ti", "Ti", "Ti", "Ti", "Ti", "Ti", "Ti", "Ti"], "cell": [[5.87, 0.0, 0.0], [2.935, 5.083569, 0.0], [-1.4675, 0.847262, 13.911]], "positions": [[0.000113, -6.5e-05, 0.008602], [7.337815, 4.236126, 2.331054], [1.467613, 2.541719, 0.008602], [5.870315, 1.694342, 2.331054], [2.935113, -6.5e-05, 0.008602], [4.402815, 4.236126, 2.331054], [4.402613, 2.541719, 0.008602], [2.935315, 1.694342, 2.331054], [2.935317, 5.083386, 4.650367], [1.467183, 4.236491, 6.942133], [1.467817, 2.541601, 4.650367], [-0.000317, 1.694707, 6.942133], [5.870317, 5.083386, 4.650367], [4.402183, 4.236491, 6.942133], [4.402817, 2.541601, 4.650367], [2.934683, 1.694707, 6.942133], [2.934685, 5.083751, 9.261446], [1.467387, 4.236373, 11.583898], [1.467185, 2.541966, 9.261446], [-0.000113, 1.694589, 11.583898], [5.869685, 5.083751, 9.261446], [4.402387, 4.236373, 11.583898], [4.402185, 2.541966, 9.261446], [2.934887, 1.694589, 11.583898]]}}, {"cell": "close-packed stack, one Cr, with no fault", "dft_version": "0.2.0", "k_mesh": [11, 11, 5], "energy_eV": -60982.47812362024, "stress_GPa": [[-0.2015, 0.0015, 0.0], [0.0015, -0.2042, 0.0], [0.0, 0.0, 0.0668]], "total_site_moment_bohr_magnetons": 2.78, "start_made_by": "relaxation in the learned potential PET-MAD", "start_angstrom": {"symbols": ["Cr", "Ti", "Ti", "Ti", "Ti", "Ti", "Ti", "Ti", "Ti", "Ti", "Ti", "Ti", "Ti", "Ti", "Ti", "Ti", "Ti", "Ti", "Ti", "Ti", "Ti", "Ti", "Ti", "Ti"], "cell": [[5.86, 0.0, 0.0], [2.93, 5.074909, 0.0], [0.0, 0.0, 13.887]], "positions": [[0.363115, 0.163419, -0.022751], [7.36638, 4.235922, 2.267733], [1.534053, 2.567457, -0.022751], [5.792902, 1.650444, 2.186076], [3.151233, 0.118256, -0.022751], [4.384129, 4.268221, 2.224751], [4.38225, 2.689756, -0.022751], [2.886248, 1.685486, 2.285392], [-0.017456, -0.003691, 4.577306], [7.296196, 4.215973, 6.920749], [1.41431, 2.528383, 4.585858], [5.814715, 1.6873, 6.920749], [2.921324, -0.011673, 4.591889], [4.369014, 4.224683, 6.920749], [4.363671, 2.540582, 4.586523], [2.889447, 1.689054, 6.920749], [-0.017456, -0.003691, 9.264192], [7.36638, 4.235922, 11.573765], [1.41431, 2.528383, 9.25564], [5.792902, 1.650444, 11.655423], [2.921324, -0.011673, 9.24961], [4.384129, 4.268221, 11.616748], [4.363671, 2.540582, 9.254975], [2.886248, 1.685486, 11.556106]]}, "relaxed_by_dft_angstrom": {"symbols": ["Cr", "Ti", "Ti", "Ti", "Ti", "Ti", "Ti", "Ti", "Ti", "Ti", "Ti", "Ti", "Ti", "Ti", "Ti", "Ti", "Ti", "Ti", "Ti", "Ti", "Ti", "Ti", "Ti", "Ti"], "cell": [[5.86, 0.0, 0.0], [2.93, 5.074909, 0.0], [0.0, 0.0, 13.887]], "positions": [[0.009725, 0.016666, -0.022751], [7.340765, 4.252267, 2.262552], [1.507648, 2.538168, -0.022751], [5.864815, 1.699912, 2.265344], [2.935209, 0.058702, -0.022751], [4.393168, 4.248911, 2.265734], [4.364612, 2.535874, -0.022751], [2.93515, 1.708284, 2.325965], [0.004445, 0.015716, 4.559862], [7.333693, 4.246749, 6.920749], [1.460551, 2.5583, 4.601773], [5.86374, 1.702063, 6.920749], [2.934615, 0.005048, 4.601434], [4.394569, 4.246643, 6.920749], [4.406661, 2.557563, 4.602033], [2.933501, 1.706379, 6.920749], [0.004445, 0.015716, 9.281636], [7.340765, 4.252267, 11.578946], [1.460551, 2.5583, 9.239725], [5.864815, 1.699912, 11.576154], [2.934615, 0.005048, 9.240065], [4.393168, 4.248911, 11.575764], [4.406661, 2.557563, 9.239465], [2.93515, 1.708284, 11.515534]]}}, {"cell": "close-packed stack, one Cr in layer 1 from a fault", "dft_version": "0.2.0", "k_mesh": [11, 11, 5], "energy_eV": -60981.97352183779, "stress_GPa": [[-0.1313, -0.0018, 0.0092], [-0.0018, -0.1305, -0.0062], [0.0092, -0.0062, -1.7196]], "total_site_moment_bohr_magnetons": 1.3, "start_made_by": "relaxation in the learned potential PET-MAD", "start_angstrom": {"symbols": ["Cr", "Ti", "Ti", "Ti", "Ti", "Ti", "Ti", "Ti", "Ti", "Ti", "Ti", "Ti", "Ti", "Ti", "Ti", "Ti", "Ti", "Ti", "Ti", "Ti", "Ti", "Ti", "Ti", "Ti"], "cell": [[5.86, 0.0, 0.0], [2.93, 5.074909, 0.0], [-1.465, 0.845818, 13.887]], "positions": [[0.005542, 0.013148, -0.023635], [7.372669, 4.208197, 2.23929], [1.370368, 2.388735, -0.017336], [5.779069, 1.672627, 2.232936], [3.118559, 0.014654, -0.01103], [4.379797, 4.324208, 2.234365], [4.300461, 2.713288, -0.011091], [2.913587, 1.709394, 2.30874], [2.923539, 5.090125, 4.57657], [1.464452, 4.237703, 6.922408], [1.443176, 2.537392, 4.592059], [0.004322, 1.707443, 6.92071], [5.876145, 5.084583, 4.588666], [4.403475, 4.254102, 6.908567], [4.38945, 2.576879, 4.587883], [2.935784, 1.717953, 6.928439], [2.928578, 5.072413, 9.229286], [1.418011, 4.288918, 11.628387], [1.481493, 2.549779, 9.256482], [0.0283, 1.621405, 11.619899], [5.872736, 5.115202, 9.236317], [4.417609, 4.245842, 11.499539], [4.434261, 2.549435, 9.234303], [3.04156, 1.749427, 11.642237]]}, "relaxed_by_dft_angstrom": {"symbols": ["Cr", "Ti", "Ti", "Ti", "Ti", "Ti", "Ti", "Ti", "Ti", "Ti", "Ti", "Ti", "Ti", "Ti", "Ti", "Ti", "Ti", "Ti", "Ti", "Ti", "Ti", "Ti", "Ti", "Ti"], "cell": [[5.86, 0.0, 0.0], [2.93, 5.074909, 0.0], [-1.465, 0.845818, 13.887]], "positions": [[0.00128, 0.01834, -0.016328], [7.334633, 4.246176, 2.300633], [1.47224, 2.550485, -0.014421], [5.865741, 1.705989, 2.301841], [2.932327, 0.020417, -0.014558], [4.396075, 4.249412, 2.298894], [4.393628, 2.554109, -0.014004], [2.935481, 1.708619, 2.351465], [2.934925, 5.092092, 4.574382], [1.472059, 4.245534, 6.907067], [1.464895, 2.557309, 4.623327], [0.005519, 1.705163, 6.907265], [5.864906, 5.084887, 4.619113], [4.397186, 4.246587, 6.900369], [4.40587, 2.557996, 4.619016], [2.934488, 1.707904, 6.919002], [2.929191, 5.094485, 9.223348], [1.473412, 4.240657, 11.5387], [1.470058, 2.553708, 9.252269], [0.011941, 1.708012, 11.538396], [5.8712, 5.094035, 9.232861], [4.400959, 4.245083, 11.495412], [4.399966, 2.54651, 9.232816], [2.934963, 1.709342, 11.547128]]}}, {"cell": "close-packed stack, one Cr in layer 2 from a fault", "dft_version": "0.2.0", "k_mesh": [11, 11, 5], "energy_eV": -60981.93248603603, "stress_GPa": [[0.03, 0.007, -0.0029], [0.007, 0.032, 0.0037], [-0.0029, 0.0037, -1.2552]], "total_site_moment_bohr_magnetons": 2.62, "start_made_by": "relaxation in the learned potential PET-MAD", "start_angstrom": {"symbols": ["Ti", "Cr", "Ti", "Ti", "Ti", "Ti", "Ti", "Ti", "Ti", "Ti", "Ti", "Ti", "Ti", "Ti", "Ti", "Ti", "Ti", "Ti", "Ti", "Ti", "Ti", "Ti", "Ti", "Ti"], "cell": [[5.86, 0.0, 0.0], [2.93, 5.074909, 0.0], [-1.465, 0.845818, 13.887]], "positions": [[-0.026807, -0.167842, 0.17396], [7.268404, 4.656285, 2.310272], [1.408775, 2.492326, -0.033928], [5.843596, 1.783865, 2.299427], [2.969025, -0.029968, 0.088008], [4.597484, 4.330788, 2.32578], [4.400857, 2.443981, -0.024964], [2.900004, 2.042294, 2.28351], [2.924677, 5.007821, 4.490952], [1.464299, 4.22743, 6.887469], [1.436146, 2.597117, 4.591286], [0.009452, 1.658277, 6.899792], [5.90399, 5.133378, 4.545698], [4.407501, 4.228208, 6.889758], [4.406786, 2.523609, 4.5991], [2.919457, 1.7024, 6.905903], [2.931007, 5.045536, 9.200369], [1.458183, 4.18168, 11.549791], [1.465534, 2.498644, 9.230984], [-0.010323, 1.653196, 11.585996], [5.86803, 5.056864, 9.202021], [4.394172, 4.220332, 11.5227], [4.405314, 2.51134, 9.217888], [2.957473, 1.645336, 11.582181]]}, "relaxed_by_dft_angstrom": {"symbols": ["Ti", "Cr", "Ti", "Ti", "Ti", "Ti", "Ti", "Ti", "Ti", "Ti", "Ti", "Ti", "Ti", "Ti", "Ti", "Ti", "Ti", "Ti", "Ti", "Ti", "Ti", "Ti", "Ti", "Ti"], "cell": [[5.86, 0.0, 0.0], [2.93, 5.074909, 0.0], [-1.465, 0.845818, 13.887]], "positions": [[0.003152, 0.014897, 0.007828], [7.330318, 4.245864, 2.275584], [1.470545, 2.558625, 0.009362], [5.823574, 1.732152, 2.31301], [2.939851, 0.013478, 0.011204], [4.396544, 4.199015, 2.311731], [4.399871, 2.55391, -0.049012], [2.973024, 1.731247, 2.311891], [2.926019, 5.086494, 4.590681], [1.471609, 4.244481, 6.858154], [1.469344, 2.563816, 4.589922], [0.014204, 1.702462, 6.914368], [5.875036, 5.084836, 4.586419], [4.399006, 4.254958, 6.906652], [4.39989, 2.553849, 4.667327], [2.926042, 1.703689, 6.90582], [2.933698, 5.094557, 9.225789], [1.459214, 4.252977, 11.535593], [1.466937, 2.554254, 9.225481], [0.005397, 1.708948, 11.588898], [5.867327, 5.090037, 9.211904], [4.411499, 4.250828, 11.545504], [4.404866, 2.551205, 9.234921], [2.936069, 1.696316, 11.544923]]}}, {"cell": "close-packed stack, one Cr in layer 3 from a fault", "dft_version": "0.2.0", "k_mesh": [11, 11, 5], "energy_eV": -60981.84128971655, "stress_GPa": [[-0.0949, -0.0042, 0.0073], [-0.0042, -0.0802, -0.0033], [0.0073, -0.0033, -1.1188]], "total_site_moment_bohr_magnetons": 2.62, "start_made_by": "relaxation in the learned potential PET-MAD", "start_angstrom": {"symbols": ["Ti", "Ti", "Ti", "Ti", "Ti", "Ti", "Ti", "Ti", "Cr", "Ti", "Ti", "Ti", "Ti", "Ti", "Ti", "Ti", "Ti", "Ti", "Ti", "Ti", "Ti", "Ti", "Ti", "Ti"], "cell": [[5.86, 0.0, 0.0], [2.93, 5.074909, 0.0], [-1.465, 0.845818, 13.887]], "positions": [[-0.011712, 0.001442, 0.038411], [7.377027, 4.254703, 2.35207], [1.417052, 2.543594, 0.023333], [5.801025, 1.661809, 2.406348], [2.932868, -0.012758, 0.00874], [4.384909, 4.271421, 2.37487], [4.370184, 2.542672, 0.015458], [2.887675, 1.694216, 2.314601], [3.249217, 5.205124, 4.61094], [1.505639, 4.24817, 6.882141], [1.522588, 2.556345, 4.613202], [-0.062575, 1.660152, 6.823836], [6.033048, 5.168567, 4.610001], [4.375383, 4.264673, 6.850876], [4.374428, 2.651023, 4.608704], [2.885496, 1.687566, 6.915051], [2.914171, 5.078612, 9.184769], [1.437862, 4.218221, 11.537876], [1.421874, 2.538327, 9.196654], [-0.024518, 1.691709, 11.520761], [5.854415, 5.063242, 9.198449], [4.372945, 4.220511, 11.521453], [4.373342, 2.542694, 9.193245], [2.910647, 1.690881, 11.522174]]}, "relaxed_by_dft_angstrom": {"symbols": ["Ti", "Ti", "Ti", "Ti", "Ti", "Ti", "Ti", "Ti", "Cr", "Ti", "Ti", "Ti", "Ti", "Ti", "Ti", "Ti", "Ti", "Ti", "Ti", "Ti", "Ti", "Ti", "Ti", "Ti"], "cell": [[5.86, 0.0, 0.0], [2.93, 5.074909, 0.0], [-1.465, 0.845818, 13.887]], "positions": [[0.004114, 0.015121, 0.041948], [7.337352, 4.25075, 2.334181], [1.462584, 2.558131, -0.016694], [5.86764, 1.70089, 2.333341], [2.935124, 0.005155, -0.013492], [4.393268, 4.249634, 2.334029], [4.408838, 2.557373, -0.014136], [2.935855, 1.709363, 2.275869], [2.934614, 5.089645, 4.606952], [1.479625, 4.251171, 6.878739], [1.508409, 2.534888, 4.620504], [0.005941, 1.69745, 6.879926], [5.862925, 5.133269, 4.62015], [4.389224, 4.250624, 6.877094], [4.365315, 2.532184, 4.620197], [2.935077, 1.708249, 6.945557], [2.933171, 5.0924, 9.171805], [1.47091, 4.246772, 11.542032], [1.461188, 2.559261, 9.22468], [0.004137, 1.707222, 11.542017], [5.866458, 5.082034, 9.219219], [4.398152, 4.246275, 11.528305], [4.40832, 2.556744, 9.219652], [2.934749, 1.708308, 11.552088]]}}], "run_times": ["r²SCAN lattice constants in the DFT code (2 atoms): 86 s on 16 vCPUs (Intel Xeon).", "r²SCAN equation of state in the DFT code (2 atoms): 23 s on 16 vCPUs (Intel Xeon).", "vibrations with the learned potential PET-MAD (96 atoms): 45 s on 16 vCPUs (AMD EPYC).", "search for sites, and vibrations, with the learned potential PET-MAD (96 atoms): 116 s on 16 vCPUs (AMD EPYC).", "r²SCAN relaxation, 3 runs (24 to 96 atoms): 23 to 38 s each on 16 vCPUs (AMD EPYC, Intel Xeon).", "r²SCAN relaxation, 6 runs (24 to 96 atoms): 325 to 1,511 s each on 60 vCPUs (AMD EPYC).", "search for states of lower symmetry with the learned potential PET-MAD (24 atoms): 27 s on 16 vCPUs (AMD EPYC)."]}